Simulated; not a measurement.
{"formula": "Ba2Sr2Pt", "space_group": "C2/m", "property": "orbital make-up of the electronic states", "method": {"name": "r²SCAN+rVV10, with Löwdin's projections of the states", "program": "our DFT code", "known_error": "In our tests on 61 crystals, our DFT code and VASP agreed within 0.05 eV on a centre and 1 point on a share nine times in ten, but another choice of orbitals often changes a share by 10 to 60% of itself, and typically moves a centre by 0.1 eV, or by 0.3 for an early metal's d and 0.7 for a metal's p."}, "notes": ["Our DFT code projects the states on free atoms' orbitals, made orthogonal by Löwdin's method, and our own script averages over energy, so counts and shares are approximate.", "A shell's centre is the mean energy of the middle 80% of its filled states, over all its element's atoms, and its marks are the means around their 10% and 90% points. Its count includes its share of the bonds, so a formally empty shell has one too.", "Energies are from the Fermi level, and states are counted down to −12 eV, or −17 for Ba 5p. A shell may have gaps between its marks, so its centre is a mean and needn't be a level. Weight in a distant band can pull a mark far out, and the centre too.", "Densities of states are of both spins, and are converged to about 5%, except beside narrow peaks and in dips. Those at the Fermi level are averaged over about 0.1 eV, so beside a steep edge they take in its tail.", "The rest of the states lies in shells that aren't named, such as most elements' outer s, or in no orbital, as between the atoms. Most metals' empty p shells aren't projected on, so their neighbours' counts and shares take in part of that weight.", "The empty d shells of Ba and Sr are projected on for the shares, and not for the counts.", "The d shells of Ba and Sr are wide enough to take in part of the neighbours' states, so their weight at the Fermi level can be too high.", "These states are calculated without spin–orbit coupling, which would split Ba 5p and Pt 5d."], "structure": {"cell": {"a": 29.877, "b": 4.509, "c": 7.513, "beta": 103.15}, "sites": [["Ba", "4i", 0.0594, 0, 0.2517], ["Ba", "4i", 0.3166, 0, 0.4873], ["Sr", "4i", 0.1867, 0, -0.0032], ["Sr", "4i", 0.4288, 0, 0.2547], ["Pt", "4i", 0.1244, 0, 0.6253]], "relaxed_in": "r²SCAN+rVV10", "starting_structure": "a calculated one from the Alexandria database"}, "values": {"filled_shells": {"Ba 5p": {"electrons_per_atom": 6.0, "centre_eV": -14.43, "lower_mark_eV": -14.7, "upper_mark_eV": -14.2}, "Pt 5d": {"electrons_per_atom": 9.5, "centre_eV": -3.18, "lower_mark_eV": -3.4, "upper_mark_eV": -3.0}}, "states_at_the_fermi_level_per_eV_per_atom": 0.6, "mean_states_per_eV_per_atom_in_ranges_from_the_fermi_level": {"−1.5 to 0 eV": 0.65, "−0.3 to 0 eV": 0.65, "0 to 0.3 eV": 0.86, "0 to 1.5 eV": 1.42}, "shares_at_the_fermi_level_percent": {"Ba 5d": 43, "Sr 4d": 32, "Pt 5d": 1, "the rest": 24}, "states_at_the_fermi_level_per_eV_per_atom_of_its_element": {"Ba 5d": 0.64, "Sr 4d": 0.48, "Pt 5d": 0.044}}, "ground_state": {"method": "r²SCAN+rVV10", "program": "our DFT code", "energy_above_hull_meV_per_atom": 13, "magnetic_order": "none"}, "notes_on_the_results": {"notes": ["Within 1.5 eV of the Fermi level the density of states, per eV and atom and averaged over about 0.1 eV, is highest (1.81) at +0.80 eV. Within 1.5 eV of the Fermi level it is lowest (0.38) at the lower end of that range."]}, "run_times": {"this_property": ["Our DFT code, r²SCAN+rVV10 single point with density of states, 2 runs (10 atoms, 320 k-points, 2,025-point k-mesh for the density of states): 2.4 to 2.9 min each on 16 vCPUs (AMD EPYC).", "Of these, the runs added for the analysis of the shells (methods run: r²SCAN+rVV10) used 39 vCPU-minutes.", "Of these, the runs added for the analysis of the Fermi level (methods run: r²SCAN+rVV10) used 47 vCPU-minutes.", "A calculation may also rest on runs that weren't added for it."]}}